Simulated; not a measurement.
{"formula": "BNH2F2", "space_group": "Cmc2_1", "property": "Bader charges", "method": {"name": "r²SCAN+rVV10, with Bader's analysis of the density", "program": "our DFT code", "known_error": "In our tests on over 100 crystals, our DFT code's and VASP's mean charges of an element differed by 0.01 e in the median, and by about 0.3 e at most, in perchlorates, where our DFT code's match a calculation with all the electrons."}, "notes": ["A Bader charge is not an oxidation state: in a salt it's usually smaller, and in an alloy it also counts how the atoms share the space.", "Our own script averages the atoms' charges, and gives any maximum of the density on a bond between two like atoms of a non-metal or metalloid to those atoms.", "The remaining notes are on the crystal's structure and ground state.", "The gap in r²SCAN+rVV10 is typically 20 to 30% too narrow, by our tests."], "values": {"mean_charges_e": {"B": 2.41, "N": -1.65, "H": 0.47, "F": -0.86}, "mean_basin_volumes_Å3": {"B": 1.3, "N": 12.0, "H": 2.4, "F": 13.6}}, "structure": {"cell": {"a": 8.118, "b": 4.906, "c": 4.554}, "sites": [["B", "4a", 0, 0.1516, 0], ["N", "4a", 0, 0.1336, 0.3471], ["H", "8b", 0.1004, 0.2414, 0.4176], ["F", "8b", 0.1407, 0.2933, 0.9116]], "relaxed_in": "r²SCAN+rVV10", "starting_structure": "a calculated one from the Alexandria database"}, "ground_state": {"method": "r²SCAN+rVV10", "program": "our DFT code", "energy_above_hull_meV_per_atom": 17, "magnetic_order": "none"}, "run_times": {"this_property": ["Our DFT code, r²SCAN+rVV10 single point with Bader charges (12 atoms, 448 k-points): 25 s on 4 vCPUs (Intel Xeon)."]}}